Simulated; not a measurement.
{"subject": "Diffusion of one Co adatom on Al(111) with Au in a quarter of its top layer", "series": ["Adatoms on Al(111) with Au in a quarter of its top layer, in which the adatom changes", "Co adatoms on Al(111), with a solute in a quarter of its top layer, in which the solute changes"], "substrate": "The cell has Al₆₀Au₄ and one adatom, in 11.28 × 11.28 Å at 60°, and is 22.4 Å high. It was cut from the fcc crystal (a = 3.990 Å in r²SCAN+rVV10), with close-packed rows along x, and its lowest 32 atoms are held. The added element's arrangement is a chosen model, p(2×2), and wasn't compared with others, such as mixed, clustered or misfitted ones. The clean slab was relaxed in each semilocal method, also from one random shake, which found nothing lower by over 0.02 eV. No other reconstruction was tried, whatever the real face does.", "method": {"r²SCAN+rVV10": "Plane-wave PAW in the DFT code, with a cutoff of 510 eV (the middle of a smooth one), 3 × 3 k-points centred on Γ, Gaussian smearing of 0.15 eV extrapolated to zero, and a dipole correction. Spin is collinear, with a free moment. Each site and saddle is converged to 0.03 eV/Å on DFT's own forces, and each saddle's DFT curvature along its path is negative or nearly zero, unless a doubt says otherwise. Forces had an SCF tolerance of 1e-6 eV an atom, which is looser than the default. Each energy had the default, and the program's search for lower electronic states.", "PBEsol": "Converged in the same way at its own lattice constant (+0.6%), with a cutoff of 420 eV. r²SCAN+rVV10's points didn't give its barriers, so it had a search of its own, from those paths.", "RPBE": "Converged in the same way at its own lattice constant (+1.9%), with a cutoff of 420 eV. r²SCAN+rVV10's points didn't give its barriers, so it had a search of its own, from those paths.", "search": "The learned potential PET-OMat-S v1.0.0, corrected to this case's 77 r²SCAN+rVV10 points, proposed the structures. From 9 unlike places it found 4 sites and traced 6 paths between sites. Exchange with the surface's atoms isn't covered. Every energy here is DFT's, but which sites a saddle joins, and the stability of each point in other directions, rest on that corrected potential.", "left_out": "The energies have no zero-point or thermal part, and no spin–orbit coupling. The cell is neutral, and the surface has no defects but those named."}, "known_errors": ["No measurement on a strained, capped, alloyed or partly covered metal was compared. Against 87 measured barriers on flat faces, mostly of metals, r²SCAN+rVV10's median error is 26% (0.08 eV), more often too high than too low, which misses our mark of 20%. Between cases that share an adatom or a substrate and differ by over 0.1 eV, it has the right order in 169 of 186 pairs, with a mean error of 47% of the mean difference. The measurements have errors too, and those of different laboratories sometimes differ severalfold. On the 67 that all three have, the median errors are 25% in r²SCAN+rVV10, 26% in PBEsol and 19% in RPBE.", "Against 26 measured adsorption energies of metal atoms, nearly all on metals, r²SCAN+rVV10's median error is 26% (0.53 eV; always guessing the measured median gives 15%), and it binds too strongly in 21. That misses our mark of 10%.", "A harder search from other starts, begun on another potential, was made for 24 random cases of this sort. It changed none of 31 barriers by over 0.03 eV, and 2 more had a value in only one of the searches. Rearranged structures are only met by chance, and it met one over 0.1 eV below the usual search's lowest in 1 of those cases. In one its lowest site was 1.6 eV (20%) higher.", "In 15 random cases on flat metals, two more layers with a finer k-mesh and more vacuum changed barriers by a mean of 0.01 eV (2% of their mean size) and at most 0.03 eV, and adsorption energies by a mean of 0.04 eV (1% or less of their mean size) and at most 0.14 eV. In 1 case the larger cell gave no barrier. In one more the two cells' lowest sites were unlike structures, 2.8 eV apart.", "In 11 random cases on flat metals, a wider cell changed barriers by a mean of 0.01 eV (3% of their mean size) and at most 0.07 eV, and adsorption energies by a mean of 0.04 eV (1% of their mean size) and at most 0.11 eV. In one more the two cells' lowest sites were unlike structures, 1.1 eV apart."], "meanings": "An adsorption energy is from the clean slab and the free atom, and is negative where the atom binds. A barrier for hopping is the highest saddle on the lowest route that was found from the adatom's lowest site to a copy of it, less that site's energy. A structure counts as rearranged, and not as a site, if an atom of the slab has left its place, or if the adatom lies over 2 Å below where it would touch the slab from above (by covalent radii). In an exchange the adatom takes a surface atom's place, and that atom becomes the adatom. Its barrier also counts from the lowest site.", "doubts": ["Some of these results are doubtful; see the notes after them."], "energies_eV": {"barrier for hopping, in the easiest direction": {"r²SCAN+rVV10": 0.127, "PBEsol": 0.479}, "barrier for exchange with a surface atom": {"PBEsol": 0.412, "RPBE": 0.443}, "adsorption energy": {"r²SCAN+rVV10": -3.075, "PBEsol": -4.163, "RPBE": -3.034}, "adsorption energy in the rearranged structure": {"r²SCAN+rVV10": -5.0}}, "not_found": ["The barrier for hopping in the easiest direction isn't given in RPBE, as RPBE's lowest route shares its saddle with a downhill exchange, so the atom may be trapped on the way. That route's top lies 0.44 eV above the site."], "agreement_between_methods": ["The barrier for hopping spans 0.352 eV among these 2 methods, or 116% of their mean size.", "The adsorption energy spans 1.129 eV among these 3 methods, or 33% of their mean size.", "They agree on the sign of each energy that more than one of them gives."], "rates_per_second": {"about": "At 25, 100, 250 and 400 °C, for crossing one copy of that saddle from the site that its barrier counts from, by transition-state theory with no tunnelling or recrossing. The prefactors haven't been checked against measurements, and an error of 0.1 eV in a barrier changes a rate 49-fold at 25 °C and 5.6-fold at 400 °C.", "hopping, in the easiest direction": {"prefactor": "6.2e12, 7.8e12, 1.1e13, 1.4e13 (assumed to be kT/h, so these rates may be tenfold off or more)", "note": "The barrier is under 3 kT from 250 °C in r²SCAN+rVV10. The motion is then no longer by separate hops, and the rate is only a scale.", "r²SCAN+rVV10": "4.4e10, 1.5e11, 6.5e11, 1.6e12", "PBEsol": "5.0e4, 2.6e6, 2.6e8, 3.6e9", "fastest_over_slowest": "8.9e5, 5.7e4, 2.5e3, 4.3e2"}, "exchange with a surface atom": {"prefactor": "6.2e12, 7.8e12, 1.1e13, 1.4e13 (assumed to be kT/h, so these rates may be tenfold off or more)", "PBEsol": "6.7e5, 2.1e7, 1.2e9, 1.2e10", "RPBE": "2.0e5, 8.1e6, 5.9e8, 6.8e9", "fastest_over_slowest": "3.3, 2.6, 2, 1.7"}}, "routes_in_r²SCAN+rVV10": {"barrier for hopping, in the easiest direction": "Routes of this height span the whole plane. On the corrected potential one of them has 5 moves, of 2.0, 1.3, 0.7, 0.8 and 1.3 Å, and advances by (2.8, 4.9) Å. At its highest saddle it is mostly the surface's atoms that move."}, "sites_and_saddles_in_r²SCAN+rVV10": {"lowest site": {"place": "0.4 Å from an hcp hollow (above an atom of the second layer)", "nearest_neighbours_A": "1 Al at 2.34, 1 Al at 2.44, 1 Au at 2.47", "height_over_the_clean_slab's_outermost_atom_A": 1.47, "most_displaced_atom_of_the_slab": "Au, by 0.56 Å", "adatom's_Hirshfeld_moment_muB": 1.96, "cell's_moment_muB": 1.83, "change_in_the_work_function_eV": -0.09, "atoms_around_the_adatom_A": "Co 0.00 0.00 0.00; Al 1.24 1.45 -1.36; Al -1.61 1.30 -1.29; Au -0.33 -1.87 -1.58; Al 2.27 -1.18 -1.29; Al -2.94 -1.23 -1.42; Al -0.24 0.33 -3.63; Al -0.31 3.82 -1.50"}, "saddle of the hop": {"energy_over_the_lowest_site_eV": 0.127, "place": "an hcp hollow (above an atom of the second layer)", "nearest_neighbours_A": "2 Al at 2.24, 1 Au at 2.45, 1 Al at 2.67", "height_over_the_clean_slab's_outermost_atom_A": 0.95, "most_displaced_atom_of_the_slab": "Al, by 0.60 Å", "adatom's_Hirshfeld_moment_muB": 1.47, "cell's_moment_muB": 1.52, "change_in_the_work_function_eV": 0.01, "adatom's_rough_share_of_the_motion_along_the_path": 0.19, "atoms_around_the_adatom_A": "Co 0.00 0.00 0.00; Al -1.86 0.97 -0.81; Al 1.86 0.97 -0.81; Au 0.00 -2.26 -0.96; Al 0.00 -0.09 -2.67; Al 0.00 3.02 -0.89; Al -2.67 -1.72 -0.87; Al 2.67 -1.72 -0.87"}, "rearranged structure": {"energy_over_the_lowest_site_eV": -1.925, "place": "beneath the surface", "nearest_neighbours_A": "1 Al at 2.29, 1 Al at 2.33, 1 Al at 2.34, 1 Al at 2.37, 1 Al at 2.47, 1 Al at 2.52, 1 Al at 2.78, 1 Au at 2.82", "height_over_the_clean_slab's_outermost_atom_A": -0.57, "most_displaced_atom_of_the_slab": "Au, by 1.81 Å, with its neighbours 1 Al at 2.59, 1 Al at 2.60, 3 Al at 2.61, 1 Al at 2.66, 1 Co at 2.82 Å", "adatom's_Hirshfeld_moment_muB": 0.0, "change_in_the_work_function_eV": 0.11, "atoms_around_the_adatom_A": "Co 0.00 0.00 0.00; Al 0.76 2.02 0.76; Al 0.70 -1.34 -1.77; Al -0.82 1.29 -1.77; Al 0.31 -2.15 0.95; Al -2.00 1.25 0.74; Al 2.42 -0.35 0.62; Al -2.05 -1.19 -1.46; Au -2.18 -1.38 1.14; Al 1.97 1.13 -1.67; Al 0.64 0.38 -4.01; Al 3.48 -1.24 -1.80; Al 0.60 3.70 -1.75; Al -0.73 -3.72 -1.70; Al -3.65 1.17 -1.69"}}, "in_the_other_searches": {"PBEsol": {"lowest site": {"place": "an hcp hollow (above an atom of the second layer)", "nearest_neighbours_A": "3 Al at 2.23", "size_of_the_adatom's_moment_muB": 0.0}, "saddle of the easiest hop": {"place": "0.2 Å from an fcc hollow (above no atom of the second layer)", "nearest_neighbours_A": "2 Al at 2.24, 1 Au at 2.52", "size_of_the_adatom's_moment_muB": 1.03}}, "RPBE": {"lowest site": {"place": "an hcp hollow (above an atom of the second layer)", "nearest_neighbours_A": "3 Al at 2.27", "size_of_the_adatom's_moment_muB": 0.0}, "saddle of the easiest hop": {"place": "0.3 Å from an fcc hollow (above no atom of the second layer)", "nearest_neighbours_A": "2 Al at 2.30, 1 Au at 2.58", "size_of_the_adatom's_moment_muB": 1.28}}}, "clean_surface": {"work_function_eV": {"r²SCAN+rVV10": 4.14, "PBEsol": 4.13, "RPBE": 4.0}, "top_layer's_d_band_centre_from_the_Fermi_level_eV": {"r²SCAN+rVV10": {"Au": -5.1}}}, "free_atom": {"moment_muB": {"r²SCAN+rVV10": 3.0, "PBEsol": 3.0, "RPBE": 3.0}}, "notes_on_the_results": {"doubts": ["The search in r²SCAN+rVV10 ended with a site or path that DFT hadn't converged and that might change a barrier.", "r²SCAN+rVV10 converged on a lower saddle than the one given, which the search's last paths don't include, so it may have missed a lower route.", "PBEsol converged on a lower minimum than the one given, which the search's last paths don't include, so it may have missed a lower site.", "RPBE converged on a lower minimum than the one given, which the search's last paths don't include, so it may have missed a lower site.", "The search met a structure in which the atom has gone beneath the surface, or displaced or reacted with its atoms, and which is 1.93 eV lower in r²SCAN+rVV10, 2.16 eV lower in PBEsol and 1.85 eV lower in RPBE. So any barriers are those of a metastable adatom, and the barrier to that structure, which wasn't calculated, may be lower.", "At the rearranged structure an atom far from the adatom has moved by 1.3 Å, so its energy probably depends on the cell's size.", "The methods give the adatom unlike spins at its lowest site, with 2.0 μB in r²SCAN+rVV10, 0.0 μB in PBEsol and 0.0 μB in RPBE."]}, "run_times": ["r²SCAN+rVV10 relaxation of a bulk metal in the DFT code (1 atoms): 7 s on 8 vCPUs (AMD EPYC).", "r²SCAN+rVV10 relaxation of a clean slab (64 atoms): 147 s on 16 vCPUs (AMD EPYC).", "search for sites and paths on the learned potential PET-OMat-S v1.0.0 (65 atoms): 259 s on 8 vCPUs (Intel Xeon).", "r²SCAN+rVV10 single points that steer the search in the DFT code, 14 runs (65 atoms): 14 to 25 s each on one H100.", "search for sites and paths on the learned potential PET-OMat-S v1.0.0, corrected to the DFT points so far, 19 runs (65 atoms): 159 to 913 s each on 8 vCPUs (AMD EPYC, Intel Xeon).", "r²SCAN+rVV10 points that settle a minimum, and its search for lower states, in the DFT code, 4 runs (65 atoms): 28 to 86 s each on one H100.", "r²SCAN+rVV10 points that settle a saddle, and its search for lower states, in the DFT code, 8 runs (65 atoms): 31 to 157 s each on one H100.", "r²SCAN+rVV10 single point of a clean slab, with the search for lower states, in the DFT code (64 atoms): 25 s on one H100.", "r²SCAN+rVV10 states of a free atom in the DFT code (1 atoms): 152 s on 8 vCPUs (AMD EPYC).", "PBEsol relaxation of a bulk metal in the DFT code (1 atoms): 5 s on 8 vCPUs (AMD EPYC).", "PBEsol relaxation of a clean slab, 2 runs (64 atoms): 11 to 22 s each on one H100.", "PBEsol single point of a clean slab, with the search for lower states, in the DFT code (64 atoms): 14 s on one H100.", "PBEsol states of a free atom in the DFT code (1 atoms): 26 s on 8 vCPUs (AMD EPYC).", "PBEsol points that settle a minimum, and its search for lower states, in the DFT code, 5 runs (65 atoms): 23 to 76 s each on one H100.", "PBEsol points that settle a saddle, and its search for lower states, in the DFT code, 5 runs (65 atoms): 22 to 52 s each on one H100.", "PBEsol single points that steer the search in the DFT code, 5 runs (65 atoms): 11 to 17 s each on one H100.", "RPBE relaxation of a bulk metal in the DFT code (1 atoms): 6 s on 8 vCPUs (AMD EPYC).", "RPBE relaxation of a clean slab, 2 runs (64 atoms): 11 to 20 s each on one H100.", "RPBE single point of a clean slab, with the search for lower states, in the DFT code (64 atoms): 13 s on one H100.", "RPBE states of a free atom in the DFT code (1 atoms): 30 s on 8 vCPUs (AMD EPYC).", "RPBE points that settle a minimum, and its search for lower states, in the DFT code, 14 runs (65 atoms): 24 to 129 s each on one H100.", "RPBE points that settle a saddle, and its search for lower states, in the DFT code, 11 runs (65 atoms): 27 to 73 s each on one H100.", "RPBE single points that steer the search in the DFT code, 6 runs (65 atoms): 10 to 16 s each on one H100."]}